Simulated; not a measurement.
{"formula": "CaAs", "space_group": "P-62m", "property": "effective masses", "method": {"name": "HSE06 with spin–orbit coupling and without phonons, as the bare bands' conductivity masses, averaged over each edge's carriers at 300 K", "program": "dft"}, "caution": "Some of these results are doubtful; see the notes after them.", "values": {"electron_mass_mₑ": 0.19, "electron_mass_in_the_lightest_direction_mₑ": 0.068, "electron_mass_in_the_heaviest_direction_mₑ": 2.1, "electron_density_of_states_mass_mₑ": 0.59, "effective_density_of_conduction_states_at_300_K_per_cm3": 1.1e+19, "hole_mass_mₑ": 0.46, "hole_mass_in_the_lightest_direction_mₑ": 0.37, "hole_mass_in_the_heaviest_direction_mₑ": 0.54, "hole_density_of_states_mass_mₑ": 0.45, "effective_density_of_valence_states_at_300_K_per_cm3": 7.7e+18}, "structure": {"cell": {"a": 7.831, "c": 5.884}, "sites": [["Ca", "3f", 0.3156, 0, 0], ["Ca", "3g", 0.6497, 0, 0.5], ["As", "2e", 0, 0, 0.2878], ["As", "4h", "1/3", "2/3", 0.2172]], "relaxed_in": "r²SCAN+rVV10", "starting_structure": "a measured one from the Crystallography Open Database"}, "ground_state": {"method": "r²SCAN+rVV10", "program": "dft", "energy_above_hull_meV_per_atom": 0, "magnetic_order": "none"}, "notes_on_the_results": {"notes": ["Electrons at 300 K, from the DFT code's levels in HSE06, with spin–orbit coupling. The sums are on a k-mesh of 5,200 points, which is filled where there are carriers. HSE06's levels were found at 69 distinct points, and give a gap of 0.31 eV. The electrons lie in one valley at A.", "Over all their valleys, the conductivity mass is 2.11 mₑ in the ab plane and 0.068 along c, with a harmonic mean of 0.19. The density-of-states mass is 0.59 mₑ, and so the complexity factor is 5.5, which is that mass over the conductivity mass's harmonic mean in all three directions, both unrounded, to the power 3/2. Among the calculated states within 0.1 eV of the edge, the next band lies at least 0.33 eV higher at the same wavevector.", "Holes at 300 K, from the DFT code's levels in HSE06, with spin–orbit coupling. The sums are on a k-mesh of 7,128 points, which is filled where there are carriers. HSE06's levels were found at 41 distinct points, and give a gap of 0.31 eV. The holes lie in one valley at Γ.", "Over all their valleys, the conductivity mass is 0.54 mₑ in the ab plane and 0.37 along c, with a harmonic mean of 0.46. The density-of-states mass is 0.45 mₑ, and so the complexity factor is 1.0, which is that mass over the conductivity mass's harmonic mean in all three directions, both unrounded, to the power 3/2. Among the calculated states within 0.1 eV of the edge, the next band lies at least 0.19 eV lower at the same wavevector.", "The remaining notes are on the crystal's structure and ground state.", "Learned potentials relaxed some other structures of this formula and put them higher, and DFT didn't calculate them, so one may still be lower.", "In r²SCAN+rVV10, a gap as narrow as this crystal's is often half the real one, or less."], "on_the_method": {"known_error": "We have no test on so narrow a gap, and in our tests on 15 crystals without moments and with gaps over 1 eV, HSE06's electron masses were typically 10% from the measured ones, while holes' are less sure."}}, "run_times": {"this_property": ["HSE06 single point with band energies (12 atoms, 80 k-points, bands at 2 k-points): 1.9 min on 16 vCPUs (AMD EPYC).", "r²SCAN single point with band energies, 2 runs (12 atoms, 36 k-points, bands at 32 k-points): 18 to 37 s each on 4 vCPUs.", "r²SCAN+SOC single point with band energies, 2 runs (12 atoms, 36 k-points, bands at 32 k-points): 31 to 81 s each on 32 vCPUs (AMD EPYC).", "HSE06+SOC single point with band energies, 23 runs (12 atoms, 36 k-points): from 2.7 min (bands at 2 k-points) to 14 min (bands at 8 k-points) on 32 vCPUs (AMD EPYC), summing to 2.4 h.", "Together these used 78 vCPU-hours."]}}